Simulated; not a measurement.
{"property": "core-level binding energies and their shifts (XPS)", "surface": "hydroxylated wurtzite ZnO(10-10), with 3.0 terminal OH, 3.0 bridging OH and 3.0 H₂O per nm²", "species": "What this step leaves on the surface.", "step": "First ligand exchange, on hydroxylated wurtzite ZnO(10-10), with 3.0 terminal OH, 3.0 bridging OH and 3.0 H₂O per nm²: AlMe₃ monomer binds at O–H and loses Me as CH₄", "equation": "O–H* + AlMe₃ → O–AlMe₂* + CH₄", "notation": "A star marks what is bound to the surface. Me is methyl. AlMe₃ arrives as a monomer. Such compounds can form dimers or chains, and the energies leave out what it takes to part those.", "molecules": ["AlMe₃, trimethylaluminium (TMA)", "CH₄, methane"], "structure_from": "r²SCAN+rVV10 in our DFT code relaxed it, after a search with a learned potential. In that functional the step's energy is -3.12 eV, where a negative one is downhill. That doesn't show that the step occurs, and the product may have lower forms.", "series": ["Core levels after a step on several surfaces: AlMe₃ monomer binds at X–H and loses Me as CH₄, changing the surface", "Core levels after a step on hydroxylated wurtzite ZnO(10-10), with 3.0 terminal OH, 3.0 bridging OH and 3.0 H₂O per nm²: MMe₃ binds at O–H and loses Me as CH₄, changing the central atom M", "Core levels after a step on hydroxylated wurtzite ZnO(10-10), with 3.0 terminal OH, 3.0 bridging OH and 3.0 H₂O per nm²: AlL₃ binds at O–H and loses L as HL, changing the ligand L", "Core levels after a step on hydroxylated wurtzite ZnO(10-10), with 3.0 terminal OH, 3.0 bridging OH and 3.0 H₂O per nm²: a precursor of Al binds at O–H and loses Me as CH₄, changing the rest of the precursor"], "slab": "The slab was cut from the bulk crystal, with 4 bilayers, of which the lowest 2 are held. Water was partly split on it, at places that were sought with the learned potential PET-MAD and ranked in r²SCAN+rVV10. Its back has the same ending, which is held too. Here its cell has 80 O, 64 Zn, 37 H, Al and 2 C in all, on 1.34 nm², which makes 0.75 of the added species per nm².", "definition": "A binding energy is the energy that takes one electron out of that atom's core shell, with the other electrons relaxed and the nuclei held, as in the main line of an X-ray photoelectron spectrum (XPS). It counts from the clean face's vacuum level, with the substrate's own lines held where they are on the clean face, as spectra are aligned in practice. A measured spectrum counts from the sample's Fermi level, and so lies several eV lower, so it's the distances between the lines here, the substrate's included, that compare with one. A shift is this line less the other, so that a positive one is a higher binding energy. Its initial-state part is the change in the depth of the shell's Kohn–Sham level without a hole, and its final-state part is the rest, which is negative where the hole is better screened. Satellites, multiplets and vibrations are left out.", "method": "Plane-wave PAW DFT in VASP 6.6.1, in r²SCAN, HSE06 and PBEsol, all on that one structure, with a cutoff of 450 eV, real-space projectors, Gaussian smearing of 0.05 eV, the Γ point, and the Coulomb kernel cut off across the vacuum. The PAW files are O, Zn, H, Al_GW and C. Each energy is the difference of two self-consistent total energies, with and without the hole (ΔSCF). The hole is spherical and has no spin, and the rest of the core is frozen. The runs have no spin. The electron leaves the slab. Our own classical correction turns the thin slab, with a hole in every cell, into a thick solid with one hole. It treats the hole as a charge in a layered dielectric (after Komsa and Pasquarello, Phys. Rev. Lett. 110, 095505, 2013), whose permittivity is the slab's own answer to a field in r²SCAN. With a hole the bands' fillings are held, with few or no empty bands, so VASP's warnings of too few bands and of their order are expected. The energy is minimised until a step gains under 3 meV, or for at most 16 steps (twice, if those still gain over 30), in PBEsol from the ground state's orbitals, and then in each other functional from the last one's. That aims at the state which grows out of the ground state, though where the hole pulls an empty level down, electrons can drift into it. Charges are Bader's, from critic2, and count the hole's own. They're only a rough guide to a shift, since a hole makes its atom's basin swell, and the border between two atoms of one element moves easily. So a species' gain of Bader electrons overstates what the hole draws from the slab, most of all where its atom is bonded to the surface. A bond here is a distance within about 0.4 Å of the sum of two covalent radii. For H that is 0.3 Å, so a line's fragment may be named without an H that bridges to the surface.", "scale": "The calculation gives only differences, so each functional is made to match one measured line of each element, which no shift depends on: Al 2p3/2 at 72.7 eV from the Fermi level in aluminium (as given by Preobrajenski et al., 2021), with HSE06 made to match r²SCAN on AlCl3 gas instead; C 1s at 290.84 eV in CH4 gas (as given by Wang and Chong, 2025); O 1s at 539.9 eV in H2O gas (as given by Ozaki et al., 2016); Zn 2p3/2 at 1021.8 eV from the Fermi level in zinc (as given by the X-Ray Data Booklet), with HSE06 made to match r²SCAN on ZnMe2 gas instead. ", "known_errors": "Our lab check was on OH, water and small molecules on oxides, half of them on TiO₂. r²SCAN missed 14 measured shifts between two lines of one element in one sample by 0.30 eV on average, or 11% of their mean size (HSE06 by 0.31 eV and PBEsol by 0.29 eV), and by 1.1 at most, and had the right sign in 14 of the 14 of 0.2 eV or more. It missed 4 distances between lines of unlike elements by 0.34 eV on average, or 0.16% (HSE06 by 0.26 eV and PBEsol by 0.53 eV), and by 0.5 at most. That met our own marks. It had no case like this one, with such a species on this sort of substrate, so these values' errors may be larger. The scale of Al and Zn is set in a metallic crystal, and carries over to other materials less well. On such scales r²SCAN's binding energies of gases were off from measurements by -0.1 to +0.1 eV for Sn, -1.2 to -0.3 eV for Ti, -1.1 to -0.3 eV for Cr, +0.3 to +0.4 eV for Fe and +0.2 to +0.9 eV for Co (at most 0.3%), and no other element was tested. A distance between such a line and another element's has that error too, and shifts between like compounds should be surer. On the molecules by which we chose the PAW files, r²SCAN's shifts differed on average from those of all-electron PySCF, whose whole core relaxes, by 0.15 eV for Al (6%; 6 molecules; 0.09 eV in the final-state part alone), 0.05 eV for C (1%; 10 molecules; 0.03 eV in the final-state part alone), 0.03 eV for O (2%; 8 molecules; 0.05 eV in the final-state part alone) and 0.14 eV for Zn (6%; 3 molecules; 0.29 eV in the final-state part alone). In tests on a few insulators and semiconductors, a line moved by 0.03 eV on average and 0.16 at most with the holes twice as far apart, at the same coverage (21 holes, in PBEsol); by 0.03 eV on average and 0.10 at most with a thicker slab (9 holes, in PBEsol); by 0.01 eV on average and 0.08 at most with a finer k-mesh (15 holes, in PBEsol); by 0.03 eV on average and 0.13 at most with a cutoff of 600 eV and exact projectors (9 holes, in r²SCAN). Between our thin slabs of one compound, the distance of the substrate's own lines from each other varies by up to about 0.4 eV (0.7 in SrTiO₃). No shift of a surface species from a free molecule was checked against measurements, and such a one also has the error of the face's vacuum level. The lines are for this coverage, and include the field of the species in the other cells. In three PBEsol tests outside metals, a quarter of the coverage moved a line by 0.14 to 0.37 eV, or 14 to 27% of the species' change to the vacuum level. A line also depends on its structure: bonds 0.02 Å shorter moved one molecule's Hf 4f by 0.22 eV.", "substrate": {"about": "Its own lines are of a hole on one atom near the clean slab's middle, which is only 6 Å under its outermost atoms, moved by their initial-state shifts to the mean of that element's atoms there.", "binding_energy_eV": {"Zn 2p3/2": {"r²SCAN": 1025.69, "HSE06": 1025.85, "PBEsol": 1025.55}, "O 1s": {"r²SCAN": 534.95, "HSE06": 534.95, "PBEsol": 535.05}}, "electronic_permittivity_in_the_slab's_middle_in_r²SCAN": 4.3, "change_of_the_vacuum_level_from_the_clean_face's_in_r²SCAN_eV": 0.38}, "lines": [{"line": "Al 2p3/2", "atom": "Al1", "which_is": "Al in C2H6Al, bonded to 2 C, and to 2 O of the surface", "atoms_like_it_with_itself": 1, "bond_lengths_ang": {"C": [1.96, 1.96], "surface O": [1.8, 1.88]}, "height_over_the_clean_face's_outermost_heavy_atom_ang": 1.2, "binding_energy_eV": {"r²SCAN": 77.62, "HSE06": 77.62, "PBEsol": 77.45}, "shifts": [{"from": "free AlMe3's Al bonded to 3 C", "eV": {"r²SCAN": -1.72, "HSE06": -1.68, "PBEsol": -1.87}, "initial-state_part_in_r²SCAN_eV": -0.67, "final-state_part_in_r²SCAN_eV": -1.05}], "in_r²SCAN": {"bader_charge_without_and_with_the_hole_e": [2.37, 2.59], "species'_gain_of_bader_electrons_with_the_hole": 0.24, "correction_for_the_hole's_images_already_included_eV": 3.02}}, {"line": "C 1s", "atom": "C2", "which_is": "C in C2H6Al, bonded to 3 H and Al", "atoms_like_it_with_itself": 2, "bond_lengths_ang": {"H": [1.09, 1.1, 1.1], "Al": [1.96]}, "height_over_the_clean_face's_outermost_heavy_atom_ang": 2.0, "binding_energy_eV": {"r²SCAN": 287.85, "HSE06": 287.94, "PBEsol": 287.86}, "shifts": [{"from": "free AlMe3's C bonded to 3 H and Al", "eV": {"r²SCAN": -1.61, "HSE06": -1.53, "PBEsol": -1.68}, "initial-state_part_in_r²SCAN_eV": -0.7, "final-state_part_in_r²SCAN_eV": -0.91}], "in_r²SCAN": {"bader_charge_without_and_with_the_hole_e": [-0.64, -1.33], "species'_gain_of_bader_electrons_with_the_hole": 0.09, "range_of_the_like_atoms'_initial-state_shifts_from_this_one_eV": [0.0, 0.05], "correction_for_the_hole's_images_already_included_eV": 3.14}}, {"line": "O 1s", "atom": "O3", "which_is": "surface O bonded to H and Zn, and to Al of the species", "atoms_like_it_with_itself": 1, "bond_lengths_ang": {"H": [0.99], "Zn": [1.96], "species Al": [1.8]}, "hydrogen_bonds": ["donated to O, 1.74 Å from the H"], "height_over_the_clean_face's_outermost_heavy_atom_ang": 0.0, "binding_energy_eV": {"r²SCAN": 536.12, "HSE06": 536.13, "PBEsol": 536.06}, "shifts": [{"from": "the substrate's own line", "eV": {"r²SCAN": 1.17, "HSE06": 1.18, "PBEsol": 1.01}, "initial-state_part_in_r²SCAN_eV": -0.15, "final-state_part_in_r²SCAN_eV": 1.32}], "in_r²SCAN": {"bader_charge_without_and_with_the_hole_e": [-1.46, -0.94], "correction_for_the_hole's_images_already_included_eV": 2.81}}, {"line": "O 1s", "atom": "O4", "which_is": "surface O bonded to H and Zn, and to Al of the species", "atoms_like_it_with_itself": 1, "bond_lengths_ang": {"H": [0.97], "Zn": [1.98], "species Al": [1.88]}, "hydrogen_bonds": ["accepted from O, 2.00 Å from the H"], "height_over_the_clean_face's_outermost_heavy_atom_ang": 0.1, "binding_energy_eV": {"r²SCAN": 537.17, "HSE06": 537.2, "PBEsol": 537.08}, "shifts": [{"from": "the substrate's own line", "eV": {"r²SCAN": 2.22, "HSE06": 2.25, "PBEsol": 2.03}, "initial-state_part_in_r²SCAN_eV": 0.68, "final-state_part_in_r²SCAN_eV": 1.54}], "in_r²SCAN": {"bader_charge_without_and_with_the_hole_e": [-1.39, -0.9], "correction_for_the_hole's_images_already_included_eV": 2.85}}], "agreement_of_the_functionals": {"shifts_whose_sign_they_agree_on": 4, "shifts_whose_sign_they_disagree_on": 0, "their_mean_span": "0.18 eV, or 11% of the shifts' mean size"}, "clean_face's_top_atoms'_binding_energies_in_r²SCAN_eV": ["O bonded to H and Zn, 0.0 Å deep: 536.17", "O bonded to 2 H and Zn, 0.0 Å deep: 537.30", "O bonded to H and 3 Zn, 1.6 Å deep: 536.60", "O bonded to 3 Zn, 1.6 Å deep: 534.72", "O bonded to 4 Zn, 2.6 Å deep: 534.95"], "structure": {"about": "In Å, with z along the outward normal. The atoms with lines are numbered, and the rest of the species and the slab's nearest atoms follow.", "cell_ang": [[12.903, 0.0, 0.0], [0.0, 10.392, 0.0], [0.0, 0.0, 27.0]], "atoms": ["Al1 0.00 0.00 0.00", "C2 0.07 1.78 0.82", "O3 1.34 -0.11 -1.20", "O4 -1.51 0.00 -1.11", "H 0.09 2.57 0.07", "H 0.95 1.92 1.45", "H -0.80 1.98 1.46", "C -0.12 -1.70 0.98", "H 0.71 -1.84 1.68", "H -1.04 -1.79 1.56", "H -0.09 -2.56 0.29", "H -2.36 0.05 -0.65", "H 1.52 -1.01 -1.56", "Zn 1.65 1.05 -2.75", "Zn -1.55 0.97 -2.84", "H -1.54 -1.81 -1.97", "O 1.66 -2.25 -2.79", "H 1.58 4.15 -1.59", "H 0.45 5.07 -0.99", "H -1.49 3.49 -2.00", "O -1.55 -2.27 -2.83", "O 0.04 0.38 -3.79", "O -1.22 5.04 -1.19", "O 1.43 5.06 -1.19", "O -3.18 0.38 -3.74", "Zn 0.15 -1.58 -3.75", "H -1.75 5.21 -0.41", "O 3.28 0.39 -3.70", "O 1.67 2.96 -2.78", "O -1.55 2.96 -2.83", "O -4.96 -0.14 -1.21", "Zn 3.21 -1.58 -3.71", "H -8.16 0.01 -0.41", "Zn -3.24 -1.59 -3.75", "H -4.85 -1.04 -1.64"]}, "run_times": ["the ground state of a slab in VASP, in PBEsol and then r²SCAN and then HSE06, with its answer to a field (184 atoms): 5,634 s on 16 vCPUs (Intel Xeon).", "a core hole of a slab in VASP, in PBEsol and then r²SCAN and then HSE06, 4 runs (184 atoms): 2,191 to 4,594 s each on 16 vCPUs (AMD EPYC, Intel Xeon)."]}